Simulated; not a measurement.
{"property": "capture of carriers at a defect's level", "host": "β-Si₃N₄", "formula": "Si3N4", "space_group": "P6_3/m", "defect": "a vacancy of Si next to an interstitial H", "symbol": "v_Si–H_i", "level": "(-1/-2)", "method": "Every value is calculated by DFT, and not measured, in our plane-wave PAW DFT code. Each is under its method's name: the screened hybrid HSE06; DD-r²SCAN, which is r²SCAN with a share of 1/ε∞ = 0.248 of unscreened exact exchange; the middle-range hybrid HISS; or plain r²SCAN, whose gap is too narrow. The cell has 168 sites, on r²SCAN's lattice, with one mean-value k-point and smooth cutoffs centred on 480 eV (HSE06 and HISS) and 510 eV (DD-r²SCAN and r²SCAN). Each charge's start came from a search of many sites, shapes and spins in r²SCAN and HSE06, on an earlier build, or from further HSE06 relaxations that bettered it. HSE06 relaxed those starts. To find two states that a downhill path joins, one charge's structure is then given the other charge and relaxed. Each method relaxed both states at those spins, and followed each along the line through the minima, with closed shells kept unpolarised. Lower electronic states were searched for at both minima's structures, and not at the other points. The points take a looser SCF tolerance than the default, which moved a test's energy by under 0.2 meV. Where the carrier leaves its orbital on the defect, the difference of the two curves is extended as a straight line. Levels have Kumagai and Oba's correction (Phys. Rev. B 89, 195205), and count from that method's own band edges. The ions beyond the cell are added, as a second vibration that a point charge displaces, to the relaxation energies, Huang–Rhys factors, light, barriers and cross-sections. Cross-sections follow Alkauskas, Yan and Van de Walle (Phys. Rev. B 90, 075202), on each method's anharmonic curves. All take HSE06's electron–phonon coupling with the bands within 26 meV of the edge, uncorrected for the cell's charge, and a point charge's Sommerfeld factor at HSE06's harmonic mean mass. That analysis is by our own code. There is no spin–orbit coupling, dispersion term, vibrational entropy or narrowing of the gap by vibrations.", "lab_check": {"result": "This kind missed most of the marks that were set before it was compared with measurements. Only its levels passed. The figures are HSE06's, mostly for Si, Ge and GaN, and no gate oxide or silicon nitride was checked.", "levels": "Passed in HSE06 and DD-r²SCAN, and missed in the other two. 55 of 57 were found, and missed by 0.13 eV on average (10% of the gap), and by up to 0.67. DD-r²SCAN's missed by 0.13, HISS's by 0.18 and r²SCAN's by 0.28. Differences within a host missed by 0.14 eV, which is 90% of their mean size, though those over 0.2 eV had the right sign in 93% of pairs. The only three in oxides (Ga₂O₃ and ZnO) were all about 0.4 eV too shallow (34 to 71% of their depth). HSE06's gaps of GaN and AlN are 8% too narrow, and the other hybrids' 5 to 16% too wide. Oxides' gaps may be further off.", "relaxation_energies": "Missed. 20 were too large by 0.17 eV on average (53% of the measured mean), as an offset and not a factor, and the other hybrids' were larger still. In GaN about 0.07 eV of that comes from how the measured ones are defined. Changes within a host were good to 28%, and those over 0.1 eV had the right sign in 96% of pairs. Ten phonon energies were 37% too low, largely as they leave out the ions beyond the cell.", "light": "Missed. All 16 energies were too low, by 0.45 eV on average (17%; DD-r²SCAN's missed by 12% and HISS's by 11%) and by up to 1.3 in ZnO, though changes over 0.2 eV within a host all had the right sign. Ten widths in GaN were within 11% on average, but their order was unreliable.", "cross_sections": "Missed badly. 30 of 44 got a value. The 16 that release under three times their relaxation energy were off by a median factor of 10, and by up to 10⁵. The other 14 were off by a median factor of about 6,000, and by up to 10¹⁰ or more, nearly all too low, as were all 7 at attractive centres.", "barriers": "Missed. The cross-sections' own had a value for only 11, which missed by 0.02 eV on average, or as much as their size. Of the 16 classical barriers on the curves, 8 were under 0.1 eV, and the rest were 0.12 to 2.3 eV. So a high barrier or a small cross-section here doesn't show that the real capture is slow."}, "known_error": "A random sample, of 69 levels of 25 defects, was repeated in HSE06 in a cell about twice as large, at one k-point. In gaps over 2 eV the levels moved by 0.3% of the gap on average, the relaxation energies by 1.5% of their mean and the barriers by 5% of theirs. In narrower gaps those were 1.3%, 7% and 27%, the last mostly in a few cases. Cross-sections typically moved under twofold, but at worst by over 10⁵ (in Ge). By the later, fuller set of those repeats, about one in nine distances between the minima, and one in seven Huang–Rhys factors, moved by 10% or more. Searching 26 crossings in all coordinates changed their barriers by about 20% of their mean, and lowered 5 by over 0.1 eV. In a small cell, VASP's HSE06 repeated 172 sums of the two relaxation energies to 0.3% of their mean in the wider gaps, and to 0.5% in the narrower. In one more it ended in another electronic state, and was 55% higher. A barrier that rests on an extended curve is rough. Searching 61 defects again, with three times the random moves, found a lower state at 7 of their 183 stable charges (4%).", "definitions": "Q is the mass-weighted distance along the straight line from the higher charge's minimum (x = 0) to the lower's (x = 1). A charge's relaxation energy is its energy at the other's structure above its own minimum. Its phonon energy is from the cell's curvature along Q about that minimum, and its Huang–Rhys factor counts the phonons in its relaxation. A barrier on the curves is the least classical energy at which the two states meet, with the carrier at its band's edge. Tunnelling or a crossing off the line can make a real activation energy far lower, and a repulsive centre's field adds to it. Marcus's is (released − λ)²/4λ, for the mean relaxation energy λ, where the two are within twofold. A capture is inverted if it releases more than the final charge's relaxation energy. Light's energies are vertical ones, between the level and that band's edge. They're given where they lie in the gap and both charges keep the carrier on the defect, and don't show that it glows. A width is at half height, for a Gaussian. It takes one vibration along the line for all those in the cell, and so is narrower than they would give wherever soft and stiff ones both take part. A cross-section is for direct capture by many phonons alone, into one final structure, and is the coefficient over √(3kT/m), with the density-of-states mass. It leaves out capture through excited or hydrogen-like states, other vibrations, Auger capture and light, so a real one can be far larger. The carrier is taken to be in its band, though many oxides trap holes by themselves. A host's atom between the sites, with an empty site beside it, has sometimes just swung aside by about 1 Å, with its bonds whole. A small v is a vacancy.", "notes_with_values_in_HSE06_unless_they_name_another_method": ["Some of these results are doubtful; see the notes after them."], "band_gap_eV": {"HSE06": 5.77, "DD-r²SCAN": 6.95, "HISS": 6.62, "r²SCAN": 4.99}, "level_above_valence_band_eV": {"HSE06": 2.64, "DD-r²SCAN": 2.85, "HISS": 3.01, "r²SCAN": 1.7}, "distance_between_the_minima_u½Å": {"HSE06": 3.91, "DD-r²SCAN": 4.06, "HISS": 4.13, "r²SCAN": 3.99}, "longest_move_of_an_atom_Å": {"HSE06": 0.87, "DD-r²SCAN": 0.9, "HISS": 0.92, "r²SCAN": 0.88}, "part_of_each_relaxation_energy_from_ions_beyond_the_cell_eV": 0.21, "states": [{"charge": -1, "net_spin_μB": 0, "structure_in_HSE06": "One N lies between the sites, with 1 N at 1.50 Å and 2 Si at 1.72 to 1.77 Å. One H lies between the sites, with 1 N at 1.02 Å. A 4-fold site of Si is empty, 2.75 Å from the N and 0.86 Å from the H. A 3-fold site of N is empty, 1.05 Å from the N and 2.28 Å from the H. The two empty sites are 1.73 Å apart. Those two atoms are 3.30 Å apart. Of the host's other atoms, these have drawn together: Si–N from 3.11 to 1.80 Å. Of the host's other atoms, these have drawn apart: Si–N from 1.73 to 2.58 Å.", "relaxation_is_a_rough_one_from_an_extended_curve_in": "r²SCAN", "relaxation_energy_eV": {"HSE06": 2.45, "DD-r²SCAN": 2.54, "HISS": 2.96, "r²SCAN": 1.6}, "phonon_energy_meV": {"HSE06": 93, "DD-r²SCAN": 91, "HISS": 97, "r²SCAN": 86}, "Huang_Rhys_factor": {"HSE06": 26.0, "DD-r²SCAN": 27.0, "HISS": 30.0, "r²SCAN": 18.0}}, {"charge": -2, "net_spin_μB": 1, "structure_in_HSE06": "One Si lies between the sites, with 4 N at 1.65 to 1.80 Å. One H lies between the sites, with 1 N at 1.02 Å. A 4-fold site of Si is empty, 1.01 Å from the Si and 3.60 Å from the H. A 4-fold site of Si is empty, 2.25 Å from the Si and 0.86 Å from the H. The two empty sites are 3.00 Å apart. Those two atoms are 2.91 Å apart.", "relaxation_energy_eV": {"HSE06": 3.05, "DD-r²SCAN": 3.41, "HISS": 3.45, "r²SCAN": 3.13}, "phonon_energy_meV": {"HSE06": 33, "DD-r²SCAN": 34, "HISS": 35, "r²SCAN": 32}, "Huang_Rhys_factor": {"HSE06": 89.0, "DD-r²SCAN": 96.0, "HISS": 95.0, "r²SCAN": 93.0}}], "electron_capture": {"reaction": "v_Si–H_i(-1) + e⁻ → v_Si–H_i(-2)", "centre": "repulsive", "energy_released_eV": {"HSE06": 3.13, "DD-r²SCAN": 4.1, "HISS": 3.61, "r²SCAN": 3.29}, "barrier_on_the_curves_eV": {"HSE06": 0.0, "HISS": 0.01, "r²SCAN": 0.01}, "Marcus's_barrier_eV": {"HSE06": 0.01, "DD-r²SCAN": 0.11, "HISS": 0.01, "r²SCAN": 0.09}, "emitted_light_eV": {"HSE06": 0.08, "DD-r²SCAN": 0.69, "HISS": 0.16, "r²SCAN": 0.16}, "absorbed_light_that_frees_the_carrier_eV": {"HSE06": 5.58, "DD-r²SCAN": 6.64, "HISS": 6.57}, "no_cross_section": "No usable electron–phonon coupling was obtained."}, "hole_capture": {"reaction": "v_Si–H_i(-2) + h⁺ → v_Si–H_i(-1)", "centre": "attractive", "energy_released_eV": {"HSE06": 2.64, "DD-r²SCAN": 2.85, "HISS": 3.01, "r²SCAN": 1.7}, "barrier_rests_on_an_extended_curve_in": "r²SCAN", "barrier_on_the_curves_eV": {"HSE06": 0.03, "DD-r²SCAN": 0.09, "HISS": 0.0, "r²SCAN": 0.01}, "Marcus's_barrier_eV": {"HSE06": 0.0, "DD-r²SCAN": 0.0, "HISS": 0.0, "r²SCAN": 0.05}, "emitted_light_eV": {"HSE06": 0.18, "DD-r²SCAN": 0.31, "HISS": 0.06}, "absorbed_light_that_frees_the_carrier_eV": {"HSE06": 5.69, "DD-r²SCAN": 6.26, "HISS": 6.46, "r²SCAN": 4.82}, "doubts_on_the_cross_section": "A value over 4.2e-14 cm² passes what s-wave scattering allows at 300 K, so it only shows that the capture is very fast.", "direct_multiphonon_cross_section_at_300_K_cm²": {"HSE06": 1.6e-13, "DD-r²SCAN": 6.1e-14, "HISS": 3e-13, "r²SCAN": 2.2e-13}, "its_range_among_the_hybrids_in_decades": 0.7, "in_HSE06": {"coupling_eV_per_u½Å": 0.013, "coupling_taken_at": "v_Si–H_i(-1)", "Sommerfeld_factor_at_300_K": 41.0, "coefficient_at_300_K_cm³_per_s": 1.9e-06, "cross_section_cm²": {"150 K": 3.2e-13, "450 K": 1.1e-13}, "its_activation_energy_near_300_K_eV": -0.03}}, "agreement_between_methods": {"the_level_lies": {"in the gap's lower half": "HSE06, DD-r²SCAN, HISS and r²SCAN"}, "the_lower_barrier_on_the_curves_is": {"neither, within 0.05 eV or both too high": "HSE06, HISS and r²SCAN", "the hole's": "DD-r²SCAN"}, "the_electron's_capture_is": {"inverted": "HSE06, DD-r²SCAN, HISS and r²SCAN"}, "the_hole's_capture_is": {"inverted": "HSE06, DD-r²SCAN, HISS and r²SCAN"}, "range_of_λ_among_the_hybrids_as_percent_of_its_mean": 15}, "atoms_in_HSE06": {"orbital_that_takes_the_carrier": "By Löwdin's projections at x = 0.5 and one k-point, which can make like atoms differ, it has 45% on N1 (mostly p) and 34% on N3 (mostly p), and 2% on the half of the atoms that is furthest from the defect.", "bonds_and_near_distances_that_change_most_Å_from_-1_to_-2": ["N1–N3 1.498 → 2.609", "N1–N2 3.887 → 3.100", "N1–N5 3.812 → 3.042", "N1–N4 3.211 → 2.820", "N3–Si4 1.775 → 1.665", "Si3–N3 1.776 → 1.667", "Si2–N1 1.773 → 1.668", "Si1–N1 1.724 → 1.650", "Si5–N7 1.758 → 1.724"], "columns": "atom | place at x = 0, in Å from the defect's middle | move to x = 1, in Å | moments at x = 0 and 1, in μB | Bader charges likewise", "nearest_atoms": ["N1 | 1.18 -1.30 0.15 | -0.46 0.74 -0.01 | 0.00 0.61 | -1.55 -1.80", "H1 | -0.91 1.18 -0.45 | 0.09 -0.02 -0.02 | 0.00 0.01 | 0.47 0.47", "N2 | -0.90 1.60 -1.38 | 0.02 0.00 -0.01 | 0.00 0.01 | -2.07 -2.07", "N3 | 1.98 -2.57 0.15 | -0.02 -0.29 0.00 | 0.00 0.17 | -1.60 -2.18", "Si1 | -0.48 -1.77 0.15 | -0.03 0.12 0.00 | 0.00 0.04 | 3.16 3.19", "Si2 | 2.26 0.11 0.15 | -0.05 0.11 0.00 | 0.00 0.04 | 3.17 3.20", "N4 | -1.99 -0.80 0.14 | -0.10 0.02 0.00 | 0.00 0.01 | -2.35 -2.37", "N5 | -0.81 1.58 1.66 | 0.01 0.01 0.02 | 0.00 0.03 | -2.31 -2.30", "N6 | 1.91 1.83 0.14 | 0.08 0.11 0.00 | 0.00 0.01 | -2.37 -2.38", "Si3 | 2.75 -3.23 1.61 | -0.01 -0.08 -0.06 | 0.00 0.02 | 3.17 3.18", "Si4 | 2.75 -3.23 -1.30 | -0.01 -0.08 0.05 | 0.00 0.02 | 3.17 3.18", "N7 | 2.91 -4.98 -1.28 | 0.07 -0.07 -0.03 | 0.00 0.01 | -2.38 -2.40", "Si5 | 2.98 -5.97 -2.73 | 0.02 -0.03 -0.01 | 0.00 0.00 | 3.18 3.19"]}, "curves_in_HSE06": {"columns": "x | Q in u½Å | the cell's energy in eV above its own minimum, of v_Si–H_i(-1) | of v_Si–H_i(-2). Brackets mark a point that the curve leaves out, as one charge's electrons are changing their state there or before it, and a dash one that wasn't obtained.", "points": ["-0.31 | -1.23 | 2.668 | –", "-0.25 | -0.98 | 1.454 | (4.692)", "-0.18 | -0.70 | 0.635 | 3.893", "-0.12 | -0.48 | 0.263 | 3.475", "0.00 | 0.00 | 0.000 | 2.842", "0.12 | 0.49 | 0.165 | 2.205", "0.25 | 0.98 | 0.522 | 1.538", "0.38 | 1.47 | 0.940 | 0.977", "0.50 | 1.96 | 1.347 | 0.570", "0.62 | 2.45 | 1.697 | 0.296", "0.75 | 2.94 | 1.958 | 0.125", "0.88 | 3.42 | 2.133 | 0.030", "1.00 | 3.91 | 2.246 | 0.000", "1.27 | 4.97 | 2.464 | 0.136", "1.56 | 6.12 | (2.957) | 0.643", "1.80 | 7.04 | – | 1.463", "2.01 | 7.88 | – | 2.627"]}, "host_crystal": {"primitive_cell_Å": ["0.0000 0.0000 -2.9061", "3.8027 -6.5865 0.0000", "-7.6055 0.0000 0.0000"], "supercell_matrix": [[0, 2, 1], [0, 1, -1], [-4, -1, 0]], "nearest_image_Å": 13.2, "means_over_directions_in_r²SCAN": {"optical_permittivity": 4.02, "static_permittivity": 7.75, "mean_longitudinal_optical_phonon_meV": 130}, "masses_of_one_band_and_valley_in_HSE06": {"electron": {"density_of_states": 0.71, "harmonic_mean": 0.47}, "hole": {"density_of_states": 1.0, "harmonic_mean": 0.96}}}, "notes_on_the_results": {"notes_with_values_in_HSE06_unless_they_name_another_method": ["At the other charge's structure v_Si–H_i(-1) has a lower electronic state than the one whose values are given: by 0.56 eV in HSE06 (net spin 2 μB), 0.89 eV in DD-r²SCAN (net spin 2 μB) and 1.00 eV in HISS (net spin 2 μB).", "This v_Si–H_i(-2) lies 0.21 eV above the lowest that was found at that charge, and so is metastable. The level between the two charges' lowest states is at 2.43 eV from the valence band's edge.", "v_Si–H_i(-2) is never the lowest charge (a negative U), by at least 0.06 eV: -1 and -3 are equal at 2.37 eV from the valence band's edge.", "In HSE06, DD-r²SCAN, HISS and r²SCAN the carrier moves to other atoms on the way to the conduction band, and the curves follow it. Its first orbital might give a lower barrier.", "In HSE06, DD-r²SCAN, HISS and r²SCAN an atom moves by over 0.6 Å, so one straight vibration describes the change only roughly."]}, "run_times": ["HSE06 relaxation and search for lower electronic states in our DFT code, 4 runs (168 atoms): 16 to 58 s each on one H100.", "HSE06 in our DFT code: both charges' relaxations, the points of both curves, and the searches for lower electronic states (168 atoms): 174 s on one H100.", "HSE06 relaxation of the perfect supercell, and band edges in the primitive cell, in our DFT code (168 atoms): 27 s on one H200.", "HSE06 electron–phonon couplings with the band edges in our DFT code (168 atoms): 47 s on one H100.", "DD-r²SCAN in our DFT code: both charges' relaxations, the points of both curves, and the searches for lower electronic states (168 atoms): 213 s on one H100.", "DD-r²SCAN relaxation of the perfect supercell, and band edges in the primitive cell, in our DFT code (168 atoms): 17 s on one H200.", "HISS in our DFT code: both charges' relaxations, the points of both curves, and the searches for lower electronic states (168 atoms): 280 s on one H100.", "HISS relaxation of the perfect supercell, and band edges in the primitive cell, in our DFT code (168 atoms): 37 s on one H200.", "r²SCAN in our DFT code: both charges' relaxations, the points of both curves, and the searches for lower electronic states (168 atoms): 759 s on 32 vCPUs (AMD EPYC 9755).", "r²SCAN relaxation of the perfect supercell, and band edges in the primitive cell, in our DFT code (168 atoms): 12 s on 32 vCPUs (AMD EPYC)."]}